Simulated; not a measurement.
{"formula": "HgZnSe2", "space_group": "P-4m2", "property": "lattice thermal conductivity", "of": {"temperature_K": 300}, "method": {"name": "the phonons' Boltzmann equation with three-phonon, four-phonon and isotope scattering, and wave-like tunnelling between branches, on forces from r²SCAN+rVV10", "program": "The DFT code, phono3py 4.13 and FourPhonon 1.3, with our own scripts for the force constants", "known_error": "In our test of r²SCAN near 300 K on 7 crystals with such strongly damped phonons, it was typically a factor of 1.4 from the measured value, and mostly too low."}, "notes": ["Hg and Zn are ordered here on sites with like surroundings, over which a real sample may mix them at random. The conductivity is the ordered model's. Scattering by disorder is left out, so the disordered alloy's may be several times lower, above all where it mixes unlike masses.", "The conductivity is a mean over directions, for the perfect lattice as it is at 0 K, whether or not that survives to this temperature.", "The force constants were fitted to the forces in 128 randomly displaced supercells, with Born charges found by perturbation theory with r²SCAN.", "The strongest bonds set the cubic forces' share, which says little of a loosely held atom.", "The carriers' medians are weighted by the heat that each mode carries, and that of the free path needn't be the product of the other two. These medians follow whichever modes still carry the heat, so more scattering can raise them.", "Branches are counted from the lowest at each wavevector.", "The phonons' mesh has 3,757 wavevectors, and a listed mode's share of the heat is that of all its equivalent wavevectors together. The modes nearest Γ also stand for the longer waves that the mesh misses, so their shares, and those of the lowest frequencies, depend on the mesh. The four-phonon rates are sampled at random, so the lifetime and share of a mode that is scattered mostly that way can be far off.", "Tunnelling between branches is in the conductivity, and is left out of the shares of the heat and of the medians.", "Wavevectors q are in the reciprocal axes of the conventional cell.", "The values leave out spin–orbit coupling."], "caution": "Some of these results are doubtful; see the notes after them.", "values": {"conductivity_W_per_m_K": 1.5, "conductivity_by_axis_W_per_m_K": {"a": 1.7, "b": 1.7, "c": 0.9}, "isotopically_pure_conductivity_W_per_m_K": 1.5, "conductivity_in_100_nm_grains_W_per_m_K": 1.2, "conductivity_by_axis_within_one_100_nm_grain_W_per_m_K": {"a": 1.5, "b": 1.5, "c": 0.7}, "frequency_below_which_heat_is_carried_in_100_nm_grains_cm-1": {"50%": 55, "90%": 107}, "percent_of_heat_by_the_lowest_three_branches_in_100_nm_grains": 36, "lattice_thermal_diffusivity_mm2_per_s": 0.93, "isochoric_heat_capacity_MJ_per_m3_K": 1.56, "heat_carriers": {"median_free_path_nm": 8.8, "median_speed_km_per_s": 1.7, "median_lifetime_ps": 4.3, "percent_of_heat_capacity_that_carries_half_the_heat": 3.3}, "frequency_below_which_heat_is_carried_cm-1": {"50%": 50, "90%": 103}, "percent_of_heat_by_frequency_cm-1": {"0 to 20": 21, "20 to 40": 21, "40 to 60": 22, "60 to 80": 15, "80 to 100": 10, "100 to 120": 6, "120 to 140": 2, "over 140": 3}, "percent_of_heat_by_branch": {"1": 9, "2": 24, "3": 12, "4": 22, "5": 29, "6": 1, "7 to 12": 3}, "modes_that_carry_the_most_heat": [{"branch": 2, "at": "q = (1/17, 0, 0)", "equivalent_wavevectors": 4, "frequency_cm-1": 10, "speed_km_per_s": 2.1, "lifetime_ps": 110, "percent_of_heat": 3.0}, {"branch": 3, "at": "q = (1/17, 0, 0)", "equivalent_wavevectors": 4, "frequency_cm-1": 16, "speed_km_per_s": 3.1, "lifetime_ps": 36, "percent_of_heat": 2.2}, {"branch": 2, "at": "q = (1/17, 0, 1/13)", "equivalent_wavevectors": 8, "frequency_cm-1": 9, "speed_km_per_s": 1.4, "lifetime_ps": 120, "percent_of_heat": 2.2}, {"branch": 1, "at": "q = (1/17, 0, 0)", "equivalent_wavevectors": 4, "frequency_cm-1": 6, "speed_km_per_s": 1.2, "lifetime_ps": 240, "percent_of_heat": 2.0}, {"branch": 3, "at": "q = (0, 0, 1/13)", "equivalent_wavevectors": 2, "frequency_cm-1": 15, "speed_km_per_s": 3.4, "lifetime_ps": 63, "percent_of_heat": 2.0}, {"branch": 2, "at": "q = (1/17, 1/17, 0)", "equivalent_wavevectors": 4, "frequency_cm-1": 13, "speed_km_per_s": 1.7, "lifetime_ps": 91, "percent_of_heat": 1.4}, {"branch": 3, "at": "q = (1/17, 0, 1/13)", "equivalent_wavevectors": 8, "frequency_cm-1": 23, "speed_km_per_s": 3.0, "lifetime_ps": 15, "percent_of_heat": 1.4}, {"branch": 2, "at": "q = (2/17, 0, 1/13)", "equivalent_wavevectors": 8, "frequency_cm-1": 16, "speed_km_per_s": 1.9, "lifetime_ps": 30, "percent_of_heat": 0.9}], "heat_capacity_weighted_anharmonic_linewidth_percent_of_frequency": 5.2, "cubic_forces_at_classical_thermal_displacements_percent_of_harmonic": 23, "four_phonon_percent_of_heat_carrying_phonons_scattering": 35, "tunnelling_percent_of_conductivity": 7}, "structure": {"cell": {"a": 4.135, "c": 5.965}, "sites": [["Hg", "1a", 0, 0, 0], ["Zn", "1c", 0.5, 0.5, 0.5], ["Se", "2g", 0, 0.5, 0.2772]], "relaxed_in": "r²SCAN+rVV10", "starting_structure": "a calculated one from the Open Quantum Materials Database"}, "ground_state": {"method": "r²SCAN+rVV10", "program": "dft", "energy_above_hull_meV_per_atom": 27, "magnetic_order": "none"}, "notes_on_the_results": {"notes": ["The conductivity would be 65% higher without four-phonon scattering, and 2% lower in the relaxation-time approximation.", "Our own correction for the longest sound waves, which phono3py's mesh samples poorly, gives 7% of the conductivity.", "The grains' walls are taken to scatter every phonon. The conductivity in grains includes 0.10 W/(m K) of tunnelling, which was calculated again with the walls' scattering added to the modes' widths. The values by axis within one grain include tunnelling.", "Tunnelling isn't calculated again for the mean values without four-phonon scattering and with one isotope of each element, but is held at 0.10 W/(m K).", "By the fitted force constants, the lowest optical mode at Γ is 28 cm⁻¹, moving the atoms mostly perpendicular to c, with 38% of its kinetic energy on Hg, 32% on Zn and 31% on Se; and the lowest mode of the waves that double the cell, at R, is 18 cm⁻¹, moving the atoms mostly perpendicular to c, with 84% of its kinetic energy on Hg and 16% on Se. Under 40 cm⁻¹ the fit can be off by tens of cm⁻¹, and can hide a weak instability. A mode can be low because its atoms are heavy, so these shares needn't show which atom is held most loosely.", "At 300 K its phonons are strongly damped. Heat then also shifts their frequencies, which is left out, and can change the value by a third or more.", "A separate calculation of its harmonic spectrum, by frozen waves, found no imaginary mode at its own wavevectors.", "The remaining notes are on the crystal's structure and ground state.", "Another structure of this formula, one from Alexandria in space group I-42d, lies 11 meV per atom below the crystal.", "In r²SCAN+rVV10, a gap as narrow as this crystal's is often half the real one, or less."]}, "run_times": {"this_property": ["Drawing of randomly displaced supercells: 1 s on 4 vCPUs (Intel Xeon).", "r²SCAN+rVV10 single point, 130 runs: from 8 s (16 atoms, 36 k-points) to 61 s (32 atoms, 81 k-points) on 16 vCPUs, summing to 44 min.", "r²SCAN+rVV10 single point, 2 runs (16 atoms, 3×3×3 k-mesh): 19 to 20 s each on 4 vCPUs (AMD EPYC).", "r²SCAN DFPT permittivity and Born charges with their ground state (4 atoms, 392 k-points, further k-points of its own for the field's response): 52 s on 4 vCPUs (AMD EPYC).", "phono3py and FourPhonon, phonon Boltzmann transport with three-phonon scattering and randomly sampled four-phonon processes, after a fit of force constants to given forces (4 atoms, 3,757 three-phonon q-points): 2.6 min on 16 vCPUs (AMD EPYC).", "Together these used 12 vCPU-hours."]}}